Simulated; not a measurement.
{"formula": "C16H38Cl2CuN6O8", "space_group": "P-1", "property": "effective masses", "method": {"name": "r²SCAN+rVV10 without spin–orbit coupling or phonons, as the bare bands' conductivity masses, averaged over each edge's carriers at 300 K", "program": "The DFT code and BoltzTraP2 26.3.1"}, "notes": ["A carrier's mass is the harmonic mean over directions.", "The distance to the next band is the least at one k-point, among the states within 0.1 eV of the edge.", "A density-of-states mass is that of one band with both spins which would hold as many carriers.", "The moments are held in their order, which a real crystal may have lost at 300 K. Another order, even of nearly the same energy, can halve or double a heavy mass.", "Values are capped at 50 mₑ. A heavier mass is only rough, and the interpolation's noise can make it far too light.", "Coordinates of k are in the reciprocal axes of the conventional cell.", "The remaining notes are on the crystal's structure and ground state.", "Without a U, the gap in r²SCAN+rVV10 of a compound with moments on an open d shell can be several times too narrow.", "r²SCAN+rVV10 can choose the wrong magnetic order, or give one to a crystal that really has none."], "caution": "Some of these results are doubtful; see the notes after them.", "structure": {"cell": {"a": 8.092, "b": 8.302, "c": 9.913, "alpha": 93.84, "beta": 95.6, "gamma": 117.04}, "sites": [["N", "2i", 0.0744, 0.1473, 0.8428], ["N", "2i", 0.226, 0.0278, 0.3045], ["N", "2i", 0.2718, 0.1297, 0.0784], ["H", "2i", 0.0112, 0.9392, 0.6849], ["H", "2i", 0.0235, 0.1426, 0.6285], ["H", "2i", 0.0426, 0.2515, 0.8632], ["H", "2i", 0.0896, 0.667, 0.3695], ["H", "2i", 0.1163, 0.3982, 0.4395], ["H", "2i", 0.2651, 0.8233, 0.1881], ["H", "2i", 0.259, 0.2769, 0.2524], ["H", "2i", 0.2628, 0.8317, 0.4961], ["H", "2i", 0.2653, 0.5418, 0.5857], ["H", "2i", 0.3168, 0.1252, 0.8142], ["H", "2i", 0.3361, 0.344, 0.7944], ["H", "2i", 0.3274, 0.0449, 0.0531], ["H", "2i", 0.3166, 0.3902, 0.0439], ["H", "2i", 0.3368, 0.5914, 0.2889], ["H", "2i", 0.3394, 0.4109, 0.4835], ["H", "2i", 0.4545, 0.9786, 0.3095], ["H", "2i", 0.4638, 0.2457, 0.261], ["H", "2i", 0.4933, 0.7352, 0.4325], ["H", "2i", 0.5101, 0.348, 0.0219], ["Cu", "1a", 0, 0, 0], ["C", "2i", 0.0263, 0.9515, 0.2951], ["C", "2i", 0.2399, 0.7601, 0.394], ["C", "2i", 0.2626, 0.4903, 0.4808], ["C", "2i", 0.2806, 0.2293, 0.8542], ["C", "2i", 0.3015, 0.8973, 0.2921], ["C", "2i", 0.3116, 0.1797, 0.2298], ["C", "2i", 0.3443, 0.6465, 0.3945], ["C", "2i", 0.3578, 0.2896, 0.0046], ["O", "2i", 0.0085, 0.708, 0.8984], ["O", "2i", 0.1617, 0.5327, 0.8421], ["O", "2i", 0.1883, 0.7736, 0.716], ["O", "2i", 0.3397, 0.8387, 0.9436], ["Cl", "2i", 0.174, 0.7124, 0.8493]], "relaxed_in": "r²SCAN+rVV10", "starting_structure": "a measured one from the Crystallography Open Database"}, "values": {"electron_mass_mₑ": "over 50", "electron_masses_by_direction_mₑ": {"at 3° from [110]": "over 50", "at 6° from the normal to the ab plane": "over 50", "at 5° from [1−10]": "over 50"}, "electron_density_of_states_mass_mₑ": 11, "effective_density_of_conduction_states_at_300_K_per_cm3": 8.9e+20, "conduction_bottom_at": "zone-boundary point k = (0, 0.5, 0)", "distance_to_the_next_conduction_band_of_its_spin_eV": 3.02, "distance_to_the_conduction_bottom_of_the_other_spin_eV": 3.03, "hole_mass_mₑ": "over 50", "hole_masses_by_direction_mₑ": {"along [110]": 34, "at 4° from the normal to the ab plane": "over 50", "at 4° from [1−10]": "over 50"}, "hole_density_of_states_mass_mₑ": 11, "effective_density_of_valence_states_at_300_K_per_cm3": 9.7e+20, "valence_top_at": "zone-boundary point k = (0, 0, 0.5)", "distance_to_the_next_valence_band_of_its_spin_eV": 0.9, "distance_to_the_valence_top_of_the_other_spin_eV": 0.88}, "ground_state": {"method": "r²SCAN+rVV10", "program": "dft", "energy_above_hull_meV_per_atom": 391, "magnetic_order": "ferromagnetic", "kind_of_order_is_decided_in_this_method": false}, "notes_on_the_results": {"notes": ["Electrons, whose edge lies at the zone-boundary point k = (0, 0.5, 0): 66 mₑ at 3° from [110], 250 at 6° from the normal to the ab plane and 1200 at 5° from [1−10], with a harmonic mean of 150. Their density-of-states mass, that of one band with both spins which would hold as many carriers as all their valleys do, is 10.8 mₑ. At the edge's own wavevector, the next band of its spin lies 3.25 eV higher. Among the states within 0.1 eV of the edge, that vertical distance falls to about 3.02 eV. The other spin's edge lies about 3.03 eV higher.", "Holes, whose edge lies at the zone-boundary point k = (0, 0, 0.5): 34.4 mₑ along [110], 260 at 4° from the normal to the ab plane and 1300 at 4° from [1−10], with a harmonic mean of 89. Their density-of-states mass, that of one band with both spins which would hold as many carriers as all their valleys do, is 11.5 mₑ. At the edge's own wavevector, the next band of its spin lies 0.99 eV lower. Among the states within 0.1 eV of the edge, that vertical distance falls to about 0.90 eV. The other spin's edge lies about 0.88 eV lower.", "The gap of these bands, 1.64 eV, is well under HSE06's, 3.69, but HSE06 can overstate the gaps of such compounds, so either may be the nearer.", "The remaining notes are on the crystal's structure and ground state.", "The magnetic order is undecided, since the lowest states are too close to rank with confidence. The spins lie 8.1 Å or more apart and hardly couple, so they would be paramagnetic at all but the lowest temperatures."], "on_the_method": {"known_error": "We have no test on magnets or on crystals of molecules or on bands as narrow as its electrons' and holes', whose masses depend strongly on the functional, and whose real carriers often hop as small polarons."}}, "run_times": {"this_property": ["r²SCAN+rVV10 single point with band energies, 4 runs (71 atoms, 80 k-points, spin-polarised): from 40 s (bands at 40 k-points) to 4.5 min (bands at 320 k-points) on 16 vCPUs, summing to 7.2 min.", "BoltzTraP2, band interpolation and Boltzmann transport (71 atoms, 2 bands, 51 irreducible k-points): 2 s on 4 vCPUs (Intel Xeon).", "Together these used 1.9 vCPU-hours."]}}